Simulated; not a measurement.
{"material": "amorphous Hf₀.₉Dy₀.₁O₁.₉₅ on 4H-SiC", "family": "amorphous insulators on GaN and silicon carbide", "design": {"channel": "4H-SiC", "host": "Hf", "guest": "Dy", "share": 0.1, "nitrogen": 0}, "what": "one cell of amorphous Hf₀.₉Dy₀.₁O₁.₉₅", "formula": "Dy4Hf31O68", "method": "Quenched from the melt with the learned potential PET-MAD, which also gave the vibrations, and relaxed with its cell in r²SCAN (our DFT code). The gap with vibrations is from one snapshot, so its difference from the gap at rest is noisy. A gap is at Γ. It passes over one filled level for every 20 anions, and up to as many empty ones that are spread over fewer than ten atoms. The optical permittivity is from r²SCAN in VASP.", "check_against_measurements": {"summary": "Barriers for holes were compared with 18 photoemission values from three groups, mostly of simple oxides on GaN. A change of insulator within one group's values was 0.63 eV off, against 1.03 eV for predicting no change, but among the metal oxides alone it was hardly better than predicting no change. Barriers for electrons failed the same check (1.6 eV off, no better than no change), and oxynitrides, the interface's own dipole and the other properties are unchecked.", "properties": {"barrier for holes": {"bar": "missed, with an error in a change of 0.63 eV, where 0.5 was allowed and predicting no change gives 1.03", "least_change_taken_as_resolved": "0.65 eV"}}, "failed": {"barrier for electrons": "an error in a change of 1.63 eV, against a bar of 0.50 and 1.60 for predicting no change"}}, "known_limit": "Against 12 measured cases on GaN and SiC, ten of this method's conduction edges were within about 0.8 eV, as often high as low. MgO's was about 3 eV too low, and that of an oxide of Al and Ti 1.5 eV too high. So a change in the barrier for electrons between insulators was no better than predicting none. Where our DFT code holds a lanthanide's 4f shell in the core, it uses pslibrary's PAW files with an added f projector. That projector was set by agreement with VASP, so a repeat in VASP isn't wholly independent.", "caveats": ["The learned potential treated Dy as Y. DFT has Dy with its 4f shell in the core, so the edges leave out any 4f levels.", "By our own rule, a cell is partly crystallised if its cations' strongest Bragg peak is over half a perfect crystal's. Glassy ones have 0.15 to 0.4 of it, and some lie between.", "The hybrid's gaps of these glasses can miss those of real films by about 2 eV either way. Silica's is 9.9 eV against a measured 8.9 (Afanas'ev and Stesmans, 2000), and MgO's barriers on GaN are 2.3 eV for holes and 0.1 for electrons, against a measured 1.2 and 2.8 (Supardan and colleagues, 2019)."], "quench_ps": 13.8, "partly_crystallised": false, "density_g_cm3": 8.887, "optical_permittivity_zz": 4.059, "gap_ev": {"r2scan": 4.516, "hse06": 5.587, "dielectric_dependent_pbe0": 6.312, "dielectric_dependent_pbe0_with_vibrations": 5.919}, "cations": {"Dy": {"anions_around": 6.5, "median_bond_angstrom": 2.291}, "Hf": {"anions_around": 6.452, "median_bond_angstrom": 2.12}}, "largest_force_left_ev_angstrom": 0.049, "structure_from_learned_potential": {"lattice_angstrom": [[11.099, 0.0, 0.0], [0.0, 11.099, 0.0], [0.0, 0.0, 11.099]], "sites_fractional": [["O", 0.2278, 0.2451, 0.4645], ["Hf", 0.1527, 0.3893, 0.5474], ["Hf", 0.5637, 0.9513, 0.2126], ["Hf", 0.6602, 0.2804, 0.6477], ["O", 0.0306, 0.0634, 0.469], ["O", 0.4427, 0.8889, 0.8597], ["O", 0.6843, 0.0185, 0.0648], ["Hf", 0.421, 0.829, 0.4532], ["Hf", 0.9556, 0.3721, 0.0278], ["Hf", 0.2524, 0.3834, 0.0521], ["O", 0.8132, 0.1892, 0.742], ["O", 0.3692, 0.3968, 0.9038], ["Hf", 0.2588, 0.8925, 0.9006], ["Hf", 0.4631, 0.5153, 0.5081], ["O", 0.0318, 0.8831, 0.2832], ["O", 0.0825, 0.8299, 0.9331], ["O", 0.3984, 0.1844, 0.6914], ["O", 0.1648, 0.2656, 0.1846], ["Hf", 0.8353, 0.3431, 0.3654], ["O", 0.3502, 0.9843, 0.5529], ["Hf", 0.7109, 0.5977, 0.0368], ["Dy", 0.1669, 0.9278, 0.6122], ["O", 0.7528, 0.9928, 0.3134], ["O", 0.6167, 0.4209, 0.0297], ["O", 0.0744, 0.262, 0.6611], ["O", 0.4758, 0.0825, 0.1419], ["O", 0.2327, 0.9757, 0.0787], ["Hf", 0.5584, 0.391, 0.199], ["O", 0.3481, 0.6787, 0.5536], ["Hf", 0.9378, 0.6436, 0.5196], ["O", 0.2613, 0.0275, 0.7794], ["O", 0.1161, 0.582, 0.5792], ["Hf", 0.6744, 0.6446, 0.3515], ["O", 0.8277, 0.5243, 0.4157], ["O", 0.6119, 0.2659, 0.8323], ["O", 0.7867, 0.6375, 0.2049], ["O", 0.3948, 0.868, 0.259], ["Hf", 0.1604, 0.6577, 0.0302], ["O", 0.5913, 0.1124, 0.5928], ["O", 0.8298, 0.9645, 0.8841], ["O", 0.104, 0.3377, 0.9369], ["O", 0.0487, 0.6171, 0.3658], ["Hf", 0.2683, 0.6049, 0.7186], ["O", 0.2885, 0.2035, 0.9827], ["O", 0.1832, 0.5832, 0.8735], ["O", 0.605, 0.6357, 0.5285], ["Dy", 0.4103, 0.175, 0.4904], ["O", 0.0087, 0.0102, 0.7092], ["O", 0.9326, 0.011, 0.1157], ["Dy", 0.8643, 0.866, 0.7122], ["O", 0.4593, 0.5542, 0.7093], ["O", 0.5163, 0.3438, 0.5455], ["Hf", 0.4123, 0.6947, 0.1602], ["O", 0.9945, 0.7137, 0.1033], ["O", 0.6727, 0.452, 0.7132], ["O", 0.2305, 0.8286, 0.4282], ["O", 0.7705, 0.7678, 0.9953], ["O", 0.8158, 0.9882, 0.5603], ["O", 0.5412, 0.879, 0.5882], ["Hf", 0.9575, 0.5808, 0.2191], ["O", 0.8565, 0.5086, 0.9797], ["O", 0.5703, 0.5912, 0.1737], ["O", 0.322, 0.5461, 0.0968], ["O", 0.6047, 0.0328, 0.8271], ["O", 0.5176, 0.0406, 0.3771], ["Hf", 0.5355, 0.4316, 0.8617], ["Hf", 0.2276, 0.6422, 0.4039], ["Hf", 0.9444, 0.1468, 0.6187], ["Hf", 0.8042, 0.1168, 0.1752], ["O", 0.2576, 0.4207, 0.6869], ["O", 0.797, 0.2615, 0.524], ["Hf", 0.9263, 0.8678, 0.0177], ["Hf", 0.6524, 0.6354, 0.7051], ["O", 0.3986, 0.3181, 0.1771], ["Hf", 0.6487, 0.9789, 0.4851], ["O", 0.016, 0.348, 0.4256], ["Hf", 0.3102, 0.1351, 0.1396], ["O", 0.2338, 0.0678, 0.3027], ["O", 0.0892, 0.4979, 0.1064], ["Hf", 0.917, 0.9176, 0.407], ["O", 0.5955, 0.8169, 0.3616], ["O", 0.6033, 0.6091, 0.8887], ["Hf", 0.6237, 0.8773, 0.9256], ["O", 0.4136, 0.6538, 0.3489], ["O", 0.2189, 0.708, 0.2223], ["O", 0.8229, 0.7564, 0.4184], ["O", 0.3123, 0.7589, 0.0148], ["O", 0.8356, 0.6584, 0.667], ["O", 0.2322, 0.7886, 0.7421], ["Hf", 0.736, 0.136, 0.892], ["O", 0.6798, 0.8037, 0.7683], ["O", 0.5841, 0.4751, 0.3631], ["O", 0.546, 0.8141, 0.087], ["Hf", 0.4513, 0.0127, 0.7162], ["Hf", 0.1017, 0.1956, 0.3406], ["Dy", 0.2421, 0.2466, 0.7972], ["O", 0.836, 0.2275, 0.0222], ["O", 0.9201, 0.1872, 0.2943], ["O", 0.6939, 0.2733, 0.2514], ["O", 0.2905, 0.473, 0.4414], ["O", 0.998, 0.8173, 0.5501], ["O", 0.9006, 0.4085, 0.2021], ["Hf", 0.2041, 0.8948, 0.2452]]}, "structure_after_r2scan": {"lattice_angstrom": [[10.897, 0.148, -0.122], [0.148, 11.125, -0.12], [-0.122, -0.12, 11.212]], "sites_fractional": [["O", 0.2282, 0.2495, 0.4501], ["Hf", 0.1532, 0.3884, 0.5429], ["Hf", 0.561, 0.952, 0.2153], ["Hf", 0.6616, 0.28, 0.6477], ["O", 0.0318, 0.0611, 0.4669], ["O", 0.445, 0.8839, 0.8576], ["O", 0.6803, 0.0133, 0.0725], ["Hf", 0.4215, 0.8224, 0.4564], ["Hf", 0.9752, 0.3501, 0.0523], ["Hf", 0.263, 0.3883, 0.0407], ["O", 0.8159, 0.1861, 0.7411], ["O", 0.3714, 0.3938, 0.8959], ["Hf", 0.2581, 0.891, 0.8962], ["Hf", 0.4651, 0.5126, 0.508], ["O", 0.025, 0.8731, 0.2803], ["O", 0.0783, 0.8294, 0.9242], ["O", 0.3969, 0.1827, 0.6887], ["O", 0.1262, 0.2582, 0.1687], ["Hf", 0.8225, 0.3497, 0.3683], ["O", 0.3507, 0.9845, 0.5494], ["Hf", 0.714, 0.6008, 0.0455], ["Dy", 0.1686, 0.9279, 0.61], ["O", 0.7549, 0.9883, 0.3146], ["O", 0.6107, 0.4285, 0.03], ["O", 0.0805, 0.2593, 0.6549], ["O", 0.461, 0.0755, 0.1422], ["O", 0.2223, 0.9736, 0.0745], ["Hf", 0.5492, 0.3968, 0.1944], ["O", 0.3446, 0.6787, 0.5506], ["Hf", 0.9378, 0.6439, 0.5199], ["O", 0.2652, 0.0258, 0.7781], ["O", 0.1146, 0.5801, 0.5785], ["Hf", 0.674, 0.645, 0.3567], ["O", 0.8181, 0.5273, 0.4288], ["O", 0.6158, 0.2717, 0.8301], ["O", 0.7917, 0.6473, 0.214], ["O", 0.3922, 0.8681, 0.2614], ["Hf", 0.1637, 0.6578, 0.0232], ["O", 0.5928, 0.1092, 0.5982], ["O", 0.8331, 0.9685, 0.8873], ["O", 0.1021, 0.341, 0.9329], ["O", 0.0442, 0.6167, 0.3621], ["Hf", 0.2658, 0.6036, 0.7136], ["O", 0.2865, 0.2043, 0.9786], ["O", 0.1867, 0.5817, 0.8683], ["O", 0.6006, 0.6391, 0.5312], ["Dy", 0.4097, 0.1726, 0.4919], ["O", 0.0131, 0.0143, 0.7077], ["O", 0.9371, 0.0151, 0.1189], ["Dy", 0.8734, 0.8683, 0.7156], ["O", 0.4578, 0.5563, 0.7105], ["O", 0.5144, 0.3407, 0.5448], ["Hf", 0.4158, 0.6979, 0.1608], ["O", 0.9992, 0.7136, 0.0943], ["O", 0.6748, 0.4531, 0.7099], ["O", 0.2278, 0.829, 0.4226], ["O", 0.7737, 0.7685, 0.9986], ["O", 0.8185, 0.9884, 0.5628], ["O", 0.5442, 0.8791, 0.5899], ["Hf", 0.963, 0.5809, 0.2066], ["O", 0.8661, 0.5026, 0.022], ["O", 0.577, 0.5926, 0.182], ["O", 0.3409, 0.5471, 0.0875], ["O", 0.6007, 0.038, 0.8385], ["O", 0.5234, 0.0502, 0.3756], ["Hf", 0.5392, 0.4382, 0.8583], ["Hf", 0.2263, 0.6427, 0.3971], ["Hf", 0.9457, 0.1485, 0.6141], ["Hf", 0.7996, 0.1148, 0.1764], ["O", 0.2598, 0.4191, 0.6827], ["O", 0.7945, 0.2609, 0.5237], ["Hf", 0.9282, 0.8699, 0.0195], ["Hf", 0.6596, 0.6396, 0.7065], ["O", 0.3866, 0.3182, 0.174], ["Hf", 0.6497, 0.9762, 0.486], ["O", 0.0061, 0.3455, 0.435], ["Hf", 0.2933, 0.1333, 0.1325], ["O", 0.2211, 0.0685, 0.2942], ["O", 0.1066, 0.4978, 0.1067], ["Hf", 0.917, 0.9145, 0.4083], ["O", 0.5929, 0.8195, 0.3652], ["O", 0.6163, 0.6097, 0.8866], ["Hf", 0.6238, 0.8789, 0.9296], ["O", 0.4161, 0.6523, 0.3482], ["O", 0.221, 0.7055, 0.2174], ["O", 0.8168, 0.7605, 0.428], ["O", 0.3132, 0.7605, 0.0136], ["O", 0.842, 0.6603, 0.6698], ["O", 0.2293, 0.7881, 0.7401], ["Hf", 0.741, 0.1398, 0.8893], ["O", 0.6853, 0.8078, 0.772], ["O", 0.5864, 0.4692, 0.364], ["O", 0.5488, 0.8109, 0.0896], ["Hf", 0.4543, 0.0121, 0.7169], ["Hf", 0.0895, 0.1967, 0.3379], ["Dy", 0.2409, 0.2478, 0.7928], ["O", 0.8383, 0.2233, 0.0273], ["O", 0.9058, 0.1865, 0.3041], ["O", 0.6879, 0.2794, 0.2402], ["O", 0.291, 0.4743, 0.4389], ["O", 0.0029, 0.8158, 0.5509], ["O", 0.9153, 0.4081, 0.2233], ["Hf", 0.199, 0.8942, 0.243]]}, "run_times": ["r²SCAN and HSE06 on the channel's crystal in our DFT code (8 atoms): 8 s on 16 vCPUs (Intel Xeon).", "melt, quench and vibrations of the glass with PET-MAD, 6 runs (103 atoms): 875 to 1,876 s each on 4 vCPUs (AMD EPYC, Intel Xeon).", "r²SCAN relaxation of the glass in our DFT code, 6 runs (103 atoms): 170 to 494 s each on 16 vCPUs (AMD EPYC, Intel Xeon).", "levels of the glass in our DFT code, once with HSE06 and twice with dielectric-dependent PBE0, 6 runs (103 atoms): 437 to 1,045 s each on 16 vCPUs (AMD EPYC, Intel Xeon).", "melt and quench of the insulator on the channel with PET-MAD, 10 runs (283 atoms): 906 to 2,776 s each on 16 vCPUs (AMD EPYC, Intel Xeon).", "r²SCAN relaxation of the stack in our DFT code, 10 runs (379 atoms): 238 to 1,894 s each on 16 vCPUs (AMD EPYC, Intel Xeon)."]}